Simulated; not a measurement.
{"material": "amorphous SiO₂/largely crystalline HfO₂ with an oxide layer of 75% Nd and 25% Sr", "family": "dipole layers between amorphous silica and largely crystalline hafnia", "design": {"dopant": "Nd", "codopant": "Sr", "share": 25}, "added_cations_1e14_per_cm2": {"Nd": 5.44, "Sr": 1.81}, "method": "Learned potentials made this structure. NEP89 quenched the two films, and PET-MAD relaxed them, and then, with every mass set to 25 u, melted the middle of the stack at 5000 K, held it at 3200 K for 4.5 ps, cooled it to 1400 K in 9 ps and then to 100 K, and relaxed it. r²SCAN in our DFT code at 500 eV (PAW, Γ point, dipole correction) then relaxed it for up to 12 steps, towards 0.12 eV/Å. Atoms tagged 0 stayed where the potentials put them, and those tagged 2 moved as one body. The undoped stacks' and crystalline oxides' values were calculated beforehand in our DFT code, with the same PAW files. A threshold shift is the vacuum step of a blank, which is the same stack with a layer of HfO₂, less this stack's. The learned potential is poor for open 4f shells, so it melted La in place of Nd, and only the DFT relaxation tells the two apart. There Nd is trivalent, with its 4f electrons held in the core, so their levels are left out of the gap.", "check_against_measurements": "This method missed its check: for six elements, differences between mean shifts were 0.32 V off, where 0.25 was allowed and predicting no change gives 0.44. That supports a large change's direction, and not its size. The other quantities are unchecked. No measured shift was compared for Nd. Measured with Sr alone, in other stacks: the most negative of five caps of unknown dose (Kirsch et al., Applied Physics Letters, 2008), whose shifts were 0.25 to 0.6 V in size (Sivasubramani et al., VLSI Symposium 2007).", "limits": "There is no silicon channel, gate metal or fixed charge, and the layer was put at the interface by hand. The potentials have no explicit long-range electrostatics. PET-MAD's energies favour large dipoles more than r²SCAN's do, so it probably exaggerates differences between layers. The slab's free faces can set its gap. The melt's height is fixed by an assumed volume for each oxide, which the added thickness mostly repeats.", "note": "This is one small glass. Its step scatters from glass to glass by 0.6 to 1.2 V, depending on the layer, so only the mean of many is a prediction. A state's shares are as our DFT code divides it among the atoms, and another division would give other shares.", "caution": "Some of these results are doubtful; see the notes after them.", "zero_of_the_shifts": "The blank only adds HfO₂ to HfO₂, which should shift nothing, yet its vacuum step lies 0.26 ± 0.05 V from that of the stack with no layer, for an unknown cause. So the zero of these shifts is unsure by about that much, and those from the blank were mostly more negative than the measured ones.", "threshold_shift_of_all_cells_V": {"mean": -0.916, "standard_error": 0.079, "cells": 127, "mean_from_the_stack_with_no_layer": -0.652}, "r2SCAN": {"vacuum_step_hafnia_less_silica_eV": -0.962, "slab_gap_eV": 4.014, "highest_filled_state_shares": {"Si": 0.05, "O": 0.94, "Hf": 0.0, "Nd": 0.01, "Sr": 0.0}, "lowest_empty_state_shares": {"Si": 0.0, "O": 0.4, "Hf": 0.6, "Nd": 0.0, "Sr": 0.0}, "threshold_shift_V": -0.279, "largest_force_left_eV_per_angstrom": 0.074, "dopants": {"Nd": {"effective_coordination_number": 5.26, "oxygen_bond_angstrom": 2.373, "share_of_its_oxygens_on_Si": 0.52, "share_of_its_oxygens_on_Hf": 0.56}, "Sr": {"effective_coordination_number": 6.42, "oxygen_bond_angstrom": 2.604, "share_of_its_oxygens_on_Si": 0.69, "share_of_its_oxygens_on_Hf": 0.46}}, "Si_O_Si_bridges": 41, "oxygens_on_one_Si": 14, "O_O_bonds": 0}, "structure_from_the_learned_potentials": {"cell_angstrom": [10.5, 10.5, 29.0], "elements": "Si Si O O O O Si Si O Si Si Si O O Si O O O O O Si Si Si O Si Si O O Si Si O Si O O O O O Si Si O O O O O O O O O O O Si O Si O O O Si O O O Si O O O O O O O O Si Si O O O O O Hf Hf Hf O O O Hf O O O O O Hf O Hf O Hf O O O O Hf O O Hf O Hf Hf Hf O O Hf Hf O Hf O O O O O Hf O O O O O Hf Hf Hf O Hf O Hf O O O O O O Hf O O O O O Hf O Hf O Nd O O Nd O Nd Nd O O Sr O O Nd O O O Nd Sr", "tags": "1110111010001000001010101001111100010000111001100100101001011110011001011121111112121222212121211222122211121122221211122121211222111122222211211111111111111111111", "positions_angstrom": [[1.524, 3.024, 12.204], [8.127, 1.01, 8.956], [1.837, 5.716, 9.358], [2.651, 1.291, 7.025], [4.58, 7.426, 15.328], [8.382, 0.11, 12.621], [4.187, 9.458, 12.051], [8.625, 1.405, 5.916], [7.581, 7.717, 12.625], [2.862, 2.906, 6.956], [1.826, 6.92, 8.308], [10.411, 3.842, 5.866], [4.896, 5.946, 13.026], [6.499, 3.457, 7.189], [7.624, 4.631, 7.233], [4.256, 3.054, 6.034], [7.015, 5.874, 6.409], [8.949, 10.359, 5.493], [6.639, 4.311, 14.808], [7.37, 8.236, 5.367], [0.106, 1.588, 10.131], [3.783, 0.12, 7.062], [2.832, 4.488, 9.736], [3.461, 9.398, 6.031], [6.633, 7.543, 11.323], [7.291, 8.768, 8.574], [8.755, 1.414, 7.559], [6.407, 5.989, 10.966], [0.88, 5.972, 13.552], [8.409, 3.701, 9.856], [1.172, 4.419, 13.019], [5.176, 5.151, 11.643], [2.096, 7.242, 5.162], [6.136, 8.044, 7.683], [7.091, 1.838, 5.429], [5.23, 3.605, 12.086], [9.135, 4.276, 6.778], [0.604, 6.722, 5.65], [6.324, 7.329, 6.22], [3.176, 3.6, 8.414], [9.946, 2.971, 9.474], [0.374, 1.939, 11.707], [9.329, 0.52, 9.977], [7.843, 4.937, 8.797], [9.776, 2.42, 5.284], [7.547, 8.15, 10.054], [1.59, 8.426, 9.018], [1.421, 3.504, 6.449], [3.222, 7.095, 7.485], [0.326, 6.965, 12.441], [3.409, 7.758, 6.007], [8.639, 8.682, 7.614], [6.634, 2.84, 15.445], [4.869, 7.239, 5.498], [2.902, 9.567, 11.01], [10.0, 7.893, 5.384], [8.78, 8.806, 5.966], [1.35, 0.622, 9.551], [7.026, 10.352, 8.821], [8.218, 3.831, 11.403], [3.186, 7.872, 14.686], [10.203, 1.605, 15.016], [4.074, 5.211, 10.429], [5.224, 0.85, 6.838], [3.758, 9.966, 8.524], [2.213, 8.692, 15.787], [2.337, 6.526, 14.18], [0.204, 5.249, 5.029], [0.657, 6.54, 7.267], [2.401, 9.8, 9.498], [5.748, 2.313, 6.317], [7.413, 2.329, 9.554], [0.981, 7.635, 18.129], [6.241, 2.551, 20.349], [7.862, 2.512, 23.966], [10.343, 9.476, 14.167], [7.547, 6.204, 18.494], [4.956, 4.333, 19.762], [4.849, 7.79, 19.792], [4.964, 0.322, 12.237], [2.201, 2.866, 16.022], [2.612, 6.017, 23.959], [10.287, 7.644, 19.795], [10.304, 2.515, 23.908], [0.872, 2.458, 20.291], [7.864, 6.011, 23.961], [2.605, 9.516, 23.963], [10.258, 7.768, 21.952], [9.008, 7.764, 23.538], [0.76, 0.104, 17.953], [6.422, 9.512, 22.438], [0.979, 4.688, 18.094], [9.009, 0.761, 23.54], [1.12, 6.064, 20.294], [7.535, 4.259, 22.149], [6.122, 7.612, 18.235], [8.797, 8.124, 18.592], [3.756, 0.763, 23.539], [5.008, 0.762, 21.954], [7.537, 0.76, 22.152], [3.626, 2.492, 17.263], [5.008, 7.761, 21.952], [3.756, 7.765, 23.536], [3.758, 4.264, 23.54], [10.44, 0.754, 19.642], [6.066, 9.511, 20.264], [3.81, 2.465, 19.4], [1.172, 6.017, 22.432], [8.775, 0.344, 14.517], [6.216, 6.096, 20.298], [6.422, 6.011, 22.437], [7.536, 7.764, 22.15], [5.008, 4.263, 21.955], [10.259, 0.763, 21.953], [0.64, 9.466, 20.318], [10.305, 6.016, 23.906], [2.452, 5.996, 18.578], [7.087, 1.679, 14.391], [3.561, 9.739, 19.538], [2.286, 7.768, 22.144], [2.287, 0.767, 22.147], [3.526, 7.654, 18.174], [6.421, 2.509, 22.439], [7.447, 2.45, 18.635], [1.169, 9.517, 22.433], [8.176, 6.282, 16.617], [4.811, 0.766, 19.899], [10.3, 9.517, 23.908], [1.173, 2.516, 22.435], [2.611, 2.516, 23.964], [5.066, 2.643, 15.909], [9.298, 3.169, 18.704], [8.176, 9.384, 15.791], [6.568, 4.345, 18.46], [5.047, 9.512, 23.906], [9.009, 4.261, 23.536], [5.053, 2.512, 23.912], [5.054, 6.016, 23.912], [7.857, 9.513, 23.971], [2.287, 4.266, 22.149], [3.731, 5.975, 20.126], [10.494, 4.276, 19.774], [10.259, 4.262, 21.95], [2.412, 9.392, 17.827], [2.488, 2.226, 13.192], [6.572, 6.582, 14.62], [2.127, 3.47, 10.766], [3.277, 0.492, 16.974], [10.034, 7.832, 16.077], [7.705, 2.567, 16.641], [1.777, 0.699, 14.833], [9.662, 8.828, 11.951], [3.802, 4.559, 17.972], [5.886, 1.067, 18.228], [10.185, 3.718, 16.207], [9.117, 5.841, 19.739], [8.523, 0.703, 19.145], [7.17, 9.637, 17.846], [5.217, 8.334, 11.431], [3.41, 8.96, 13.448], [10.419, 5.86, 14.859], [6.696, 1.87, 12.029], [3.783, 4.126, 14.237]]}, "structure_after_r2SCAN": {"cell_angstrom": [10.5, 10.5, 29.0], "elements": "Si Si O O O O Si Si O Si Si Si O O Si O O O O O Si Si Si O Si Si O O Si Si O Si O O O O O Si Si O O O O O O O O O O O Si O Si O O O Si O O O Si O O O O O O O O Si Si O O O O O Hf Hf Hf O O O Hf O O O O O Hf O Hf O Hf O O O O Hf O O Hf O Hf Hf Hf O O Hf Hf O Hf O O O O O Hf O O O O O Hf Hf Hf O Hf O Hf O O O O O O Hf O O O O O Hf O Hf O Nd O O Nd O Nd Nd O O Sr O O Nd O O O Nd Sr", "tags": "1110111010001000001010101001111100010000111001100100101001011110011001011121111112121222212121211222122211121122221211122121211222111122222211211111111111111111111", "positions_angstrom": [[1.493, 3.058, 12.188], [8.138, 0.998, 8.956], [1.82, 5.717, 9.353], [2.651, 1.291, 7.025], [4.505, 7.449, 15.252], [8.283, 0.179, 12.478], [4.197, 9.52, 11.959], [8.625, 1.405, 5.916], [7.534, 7.734, 12.606], [2.862, 2.906, 6.956], [1.826, 6.92, 8.308], [10.411, 3.842, 5.866], [4.91, 6.033, 12.913], [6.499, 3.457, 7.189], [7.624, 4.631, 7.233], [4.256, 3.054, 6.034], [7.015, 5.874, 6.409], [8.949, 10.359, 5.493], [6.558, 4.441, 14.701], [7.37, 8.236, 5.367], [0.116, 1.592, 10.096], [3.783, 0.12, 7.062], [2.835, 4.505, 9.724], [3.461, 9.398, 6.031], [6.606, 7.561, 11.283], [7.291, 8.768, 8.574], [8.755, 1.414, 7.559], [6.418, 6.022, 10.87], [0.849, 6.071, 13.416], [8.428, 3.704, 9.845], [1.123, 4.466, 12.989], [5.189, 5.196, 11.563], [2.096, 7.242, 5.162], [6.136, 8.044, 7.683], [7.091, 1.838, 5.429], [5.214, 3.658, 12.02], [9.135, 4.276, 6.778], [0.604, 6.722, 5.65], [6.324, 7.329, 6.22], [3.176, 3.6, 8.414], [9.949, 2.971, 9.436], [0.367, 1.962, 11.663], [9.362, 0.498, 9.94], [7.843, 4.937, 8.797], [9.776, 2.42, 5.284], [7.581, 8.172, 10.055], [1.578, 8.436, 8.982], [1.421, 3.504, 6.449], [3.222, 7.095, 7.485], [0.276, 6.989, 12.256], [3.409, 7.758, 6.007], [8.639, 8.682, 7.614], [6.588, 2.952, 15.27], [4.869, 7.239, 5.498], [2.877, 9.571, 10.975], [10.0, 7.893, 5.384], [8.78, 8.806, 5.966], [1.362, 0.641, 9.514], [7.026, 10.352, 8.821], [8.239, 3.84, 11.386], [3.158, 7.947, 14.557], [10.141, 1.657, 14.862], [4.091, 5.256, 10.348], [5.224, 0.85, 6.838], [3.758, 9.966, 8.524], [2.148, 8.77, 15.618], [2.327, 6.625, 13.98], [0.204, 5.249, 5.029], [0.657, 6.54, 7.267], [2.386, 9.805, 9.469], [5.748, 2.313, 6.317], [7.427, 2.32, 9.554], [0.942, 7.686, 17.896], [6.238, 2.606, 20.123], [7.858, 2.574, 23.736], [10.236, 9.5, 14.03], [7.533, 6.281, 18.281], [4.96, 4.391, 19.534], [4.83, 7.849, 19.571], [4.962, 0.394, 12.063], [2.128, 2.888, 15.918], [2.608, 6.078, 23.73], [10.285, 7.696, 19.574], [10.3, 2.577, 23.679], [0.891, 2.514, 20.068], [7.86, 6.072, 23.732], [2.602, 9.578, 23.734], [10.254, 7.829, 21.723], [9.005, 7.826, 23.309], [0.7, 0.164, 17.699], [6.418, 9.574, 22.209], [0.955, 4.752, 17.865], [9.006, 0.823, 23.311], [1.125, 6.121, 20.066], [7.531, 4.32, 21.92], [6.099, 7.689, 18.024], [8.785, 8.185, 18.404], [3.752, 0.825, 23.309], [5.004, 0.824, 21.725], [7.533, 0.821, 21.923], [3.601, 2.524, 17.088], [5.004, 7.823, 21.722], [3.752, 7.827, 23.306], [3.754, 4.326, 23.311], [10.419, 0.835, 19.406], [6.068, 9.566, 20.046], [3.806, 2.508, 19.203], [1.168, 6.079, 22.203], [8.71, 0.413, 14.363], [6.215, 6.166, 20.078], [6.418, 6.073, 22.208], [7.532, 7.825, 21.921], [5.004, 4.324, 21.726], [10.255, 0.825, 21.724], [0.659, 9.534, 20.065], [10.301, 6.078, 23.676], [2.445, 6.04, 18.352], [7.058, 1.811, 14.205], [3.556, 9.803, 19.34], [2.282, 7.829, 21.915], [2.283, 0.828, 21.918], [3.486, 7.72, 17.989], [6.417, 2.571, 22.209], [7.444, 2.493, 18.414], [1.166, 9.578, 22.204], [8.13, 6.417, 16.402], [4.822, 0.815, 19.681], [10.296, 9.578, 23.679], [1.169, 2.577, 22.206], [2.607, 2.578, 23.735], [5.031, 2.696, 15.734], [9.317, 3.15, 18.518], [8.096, 9.49, 15.673], [6.582, 4.41, 18.263], [5.043, 9.574, 23.677], [9.005, 4.322, 23.307], [5.049, 2.574, 23.683], [5.051, 6.078, 23.682], [7.853, 9.574, 23.742], [2.283, 4.327, 21.92], [3.729, 6.02, 19.903], [10.494, 4.321, 19.538], [10.255, 4.323, 21.721], [2.364, 9.446, 17.666], [2.445, 2.256, 13.184], [6.511, 6.683, 14.549], [2.154, 3.504, 10.777], [3.238, 0.529, 16.789], [9.97, 7.962, 15.945], [7.686, 2.681, 16.442], [1.702, 0.767, 14.789], [9.527, 8.829, 11.882], [3.798, 4.602, 17.761], [5.894, 1.106, 18.0], [10.152, 3.819, 15.951], [9.124, 5.883, 19.484], [8.5, 0.73, 18.945], [7.179, 9.686, 17.733], [5.218, 8.386, 11.34], [3.472, 9.069, 13.384], [10.422, 6.038, 14.75], [6.644, 1.916, 11.924], [3.75, 4.231, 14.126]]}, "notes_on_the_results": {"known_limit": "Where our DFT code holds a lanthanide's 4f shell in the core, it uses pslibrary's PAW files with an added f projector. That projector was set by agreement with VASP, so a repeat in VASP isn't wholly independent. "}, "run_times": ["melt and quench of 2 cells with the learned potential PET-MAD, 64 runs (163 atoms): 2,033 to 6,012 s each on 4 vCPUs (AMD EPYC, Intel Xeon).", "r²SCAN relaxation in our DFT code, 127 runs (163 atoms): 137 to 803 s each on 16 vCPUs (AMD EPYC, Intel Xeon).", "HSE06 single point in our DFT code, 4 runs (163 atoms): 498 to 912 s each on 16 vCPUs (AMD EPYC, Intel Xeon)."]}